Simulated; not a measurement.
{"formula": "C17H14N4S", "space_group": "P2_1", "property": "refractive index and optical absorption", "method": {"name": "r²SCAN+rVV10 by independent particles, moved to HSE06's gap, without excitons, local fields, phonons or spin–orbit coupling", "program": "dft", "known_error": "In our tests on three crystals of molecules or rare-gas atoms the refractive index was 6 to 9% too high, partly because their relaxed cells are denser than the measured ones."}, "notes": ["Local fields, which are strong in a molecule or a molecular ion, would lower the index most along its bonds, and can halve the birefringence.", "The onsets rest on HSE06's gap, which is too narrow in such crystals, and leave out excitons, which lower a real edge and so take back much of that error, or reverse it. In our two tests, that gap lay 0.3 and 0.4 eV above the measured edge of absorption.", "Coordinates of k are in the reciprocal axes of the conventional cell.", "The remaining notes are on the crystal's structure and ground state.", "In a crystal of molecules, the gap in r²SCAN+rVV10 was typically 35 to 45% narrower than by G₀W₀ in our tests."], "values": {"refractive_index_at_long_wavelengths": 1.95, "electronic_permittivity": 3.82, "refractive_index_at_589_nm": 2.09, "refractive_index_at_589_nm_by_polarisation": {"at 11° from c": 1.87, "at 29° from a": 2.15, "along b": 2.24}, "birefringence_at_long_wavelengths": 0.246, "birefringence_at_589_nm": 0.364, "abbe_number": 7.1, "onset_of_direct_absorption_at_1_per_μm_eV": 3.0, "onset_above_band_gap_eV": 0.19, "onset_of_direct_absorption_at_10_per_μm_eV": 3.08, "direct_absorption_at_589_nm_per_μm": 0, "efficiency_of_an_ideal_solar_cell_0.5_μm_thick_by_direct_absorption_percent": 4.9}, "structure": {"cell": {"a": 9.52, "b": 6.189, "c": 12.757, "beta": 108.46}, "sites": [["C", "2a", 0.0014, 0, 0.1598], ["C", "2a", 0.0416, 0.3383, 0.922], ["C", "2a", 0.0834, 0.6824, 0.8481], ["C", "2a", 0.0991, -0.0125, 0.5849], ["C", "2a", 0.1082, 0.1687, 0.6513], ["C", "2a", 0.1663, 0.3638, 0.0119], ["C", "2a", 0.1952, -0.0267, 0.5227], ["C", "2a", 0.2133, 0.7126, 0.9389], ["C", "2a", 0.2124, 0.3265, 0.6541], ["C", "2a", 0.2543, 0.5513, 0.0237], ["C", "2a", 0.3009, 0.9004, 0.949], ["C", "2a", 0.3075, 0.2965, 0.5912], ["C", "2a", 0.3706, 0.3957, 0.281], ["C", "2a", 0.3816, 0.5895, 0.1165], ["C", "2a", 0.4226, 0.9317, 0.0403], ["C", "2a", 0.4273, 0.443, 0.5935], ["C", "2a", 0.4628, 0.7751, 0.1243], ["H", "2a", 0.0252, 0.6935, 0.0866], ["H", "2a", 0.0182, 0.8617, 0.5805], ["H", "2a", 0.0345, 0.1869, 0.7004], ["H", "2a", 0.0492, 0.8088, 0.7863], ["H", "2a", 0.1028, 0.9795, 0.2284], ["H", "2a", 0.1972, 0.2399, 0.075], ["H", "2a", 0.1917, 0.8356, 0.469], ["H", "2a", 0.2214, 0.4705, 0.7043], ["H", "2a", 0.2684, 1.0219, 0.8844], ["H", "2a", 0.3738, 0.185, 0.4074], ["H", "2a", 0.4406, 0.299, 0.8045], ["H", "2a", 0.5116, 0.3245, 0.1971], ["H", "2a", 0.4884, 0.0771, 0.0482], ["H", "2a", 0.4903, 0.4068, 0.5377], ["N", "2a", 0.2968, 0.1231, 0.5252], ["N", "2a", 0.4308, 0.4289, 0.2002], ["N", "2a", 0.4224, 0.2223, 0.3474], ["N", "2a", 0.4625, 0.6037, 0.6609], ["S", "2a", 0.2404, 0.5526, 0.3047]], "relaxed_in": "r²SCAN+rVV10", "starting_structure": "a measured one from the Crystallography Open Database"}, "ground_state": {"method": "r²SCAN+rVV10", "program": "dft", "energy_above_hull_meV_per_atom": 225, "magnetic_order": "none"}, "notes_on_the_results": {"notes": ["Every transition is moved up by 0.66 eV, which makes the least direct gap 2.82 eV, as in HSE06. That is also its band gap.", "The transition across r²SCAN+rVV10's least direct gap, at the zone-boundary point k = (0, 0, 0.5), is forbidden or nearly so: its Kane energy 2|p|²/m is under 0.01 eV. The first transition at that point whose mean Kane energy is 1 eV or more lies 0.31 eV higher.", "Some polarisation reaches 1 per μm at 2.96 eV, and at 3.13 eV all of them do, a spread of 0.17 eV. The first polarisation lies at 35° from a and the last at 8° from c, 81° apart.", "Up to 10 eV, the mean ε₂, smoothed by 0.1 eV, has 6 peaks, of which the lowest in energy and the most prominent are 4.5 at 3.4 eV, 2.4 at 4.1 eV, 6.0 at 5.0 eV and 3.5 at 6.0 eV.", "Sunlight (AM1.5G) offers 3.0 mA/cm² above the band gap of 2.82 eV, of which a film 500 nm thick on a mirror, with no reflection at its front, absorbs 2.1. With only the radiative loss of a perfect absorber with that gap, a film's efficiency would be 4.9%.", "The remaining notes are on the crystal's structure and ground state.", "Its volume ends 6% smaller than in the measured structure from which it began. The calculation leaves out thermal and zero-point expansion."]}, "run_times": {"this_property": ["HSE06 single point with band energies (72 atoms, 18 k-points, bands at 6 k-points): 27 s on 32 vCPUs (AMD EPYC).", "r²SCAN+rVV10 single point with independent-particle optics (72 atoms, 32 k-points, 16-point k-mesh for the optics, 281 bands, k·p interpolation between the k-points): 90 s on 16 vCPUs (Intel Xeon).", "r²SCAN+rVV10 single point with independent-particle optics (72 atoms, 32 k-points, 1 k-point for the optics, 93 empty bands): 27 s on 16 vCPUs (AMD EPYC).", "Together these used 46 vCPU-minutes."]}}